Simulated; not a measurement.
{"pair": "Ca–In", "atomic_numbers": [20, 49], "series": ["Short-range repulsion between Ca and another atom", "Short-range repulsion between In and another atom"], "about": "The energy of two neutral atoms as they're pushed together, over that of the separate atoms in the same method. It sets how an ion scatters and slows in plasma etching, sputtering and implantation. Each value is that of the lowest electronic state found with the nuclei at rest. A real collision can be too fast to stay in that state, and can eject electrons, and in a solid the neighbours change the last few eV.", "method": "All-electron calculations in PySCF, spin-unrestricted, with scalar relativity (spin-free X2C), Gaussian nuclei, density fitting and no spin–orbit coupling. The basis is Dyall's uncontracted all-electron triple-zeta one, to which we added even-tempered diffuse functions, and d and f functions in its gaps. It has no counterpoise correction. Of the functionals, r²SCAN is the main one, and only ωB97M-V has a term for dispersion.", "search": "At each distance r²SCAN searched the spins and the numbers of filled σ, π, δ and φ orbitals, in the like double-zeta basis, with real orbitals and the symmetry C2v. It moved one electron at a time, tried the neighbouring distances' configurations and orbitals, and tried opposite spins on the two atoms. The other methods ranked up to twelve of its configurations within 2 eV of its lowest, in that basis. Its own lowest few and each of theirs were then run in the triple-zeta basis, where each method gives its lowest. They all start from r²SCAN's orbitals, so they can miss a state that it puts higher or lacks, as where Hartree–Fock would part the two spins further, or slide into another of the same symmetry. No solution's stability was tested, so one may be a saddle point, and too high. For each free atom, up to eight within 2 eV were run in every method. A d-block atom was also run from every high-spin filling of its s and d orbitals, and of their hybrids. Under about 100 eV, Hartree–Fock then made a like search of its own for the pair, and gives the lower of its two results. MP2 and CCSD(T) weren't run on that search's states.", "correlated_methods": "CCSD(T) is unrestricted MP2 in the triple-zeta basis, plus the difference between CCSD(T) and MP2 in the double-zeta one, without its highest empty orbitals. For the pair it's the lowest over the configurations that are lowest in r²SCAN, ωB97M-V or MP2. A run with an amplitude over 0.6 has broken down, and isn't counted, for the pair or for an atom. CCSD(T) also needs the same Hartree–Fock determinant in both bases. So under 100 eV it isn't given where a jump in the difference between their MP2 correlation energies suggests otherwise, as at about 0.2% of points. MP2 and CCSD(T) correlate the outer 31 of the 69 electrons, and are given only at distances where a gap still lies between those and the rest. In MP2 tests of four heavy pairs that freeze shallow shells, that raised the repulsion by up to 4% at 20 to 110 eV, and by up to 16% at a few eV.", "formulas": "ZBL, Kr–C and Molière aren't calculations of this pair. They're the general screened Coulomb formulas that simulators of sputtering and implantation use, with the last two on Firsov's screening length, as in SDTrimSP's manual (Mutzke et al., report IPP 2019-02).", "numerical_checks": "A sample of 89 pairs was searched again, about twice as widely. Atoms with open d shells are the hardest to search, and there is one such atom in 39 of those pairs, and two in 14. Of the sample's 1845 distances, the second search was over 0.05 eV lower at 5 (at worst by 0.08 eV, for Mg–La at 2.2 Å, or 4% of its energy of 2.11 eV), and the first at 4 (at worst by 0.12 eV, for Br–Zr at 2 Å, or 7.1% of its energy of -1.67 eV). At 24 test geometries of 12 pairs, a much finer grid, exact integrals on the same density, and dropping fewer nearly dependent functions each moved r²SCAN's repulsion by at most 0.004 eV, and at most 0.7%.", "lab_check": "This sort of pair hasn't been checked against measurements, which we have only for pairs of noble gases. Pairs of noble gases missed our check against 26 curves of 14 pairs, which were fitted to the scattering of fast beams between 1954 and 1974, and mostly come from one review (Leonas, Sov. Phys. Usp. 15, 266 (1973)). At the middles of those curves, from 0.4 to 78 eV, r²SCAN's closest approach is off by a mean 5.4% (the mark was 5%, the signed mean is +3.7% and the worst 13%), CCSD(T)'s by 5.4% and the ZBL formula's by 9.7%. In its changes between pairs, of a mean 0.61 Å, r²SCAN is off by 21% (the mark was a third), with the right sign in 219 of the 222 over 0.1 Å.", "free_atoms_in_r²SCAN": {"Ca": {"spin": 0, "highest_filled_level_eV": -3.83}, "In": {"spin": 1, "highest_filled_level_eV": -3.06}}, "energies_eV": [{"distance_Å": 0.25, "r²SCAN": 10133.9, "LDA": 10109.9, "PBE0": 10129.5, "ωB97M-V": 10135.4, "Hartree–Fock": 10149.2, "ZBL": 10169.5, "Kr–C": 9921.0, "Molière": 9946.3}, {"distance_Å": 0.3, "r²SCAN": 6698.7, "LDA": 6678.6, "PBE0": 6695.4, "ωB97M-V": 6700.1, "Hartree–Fock": 6713.4, "MP2": 6706.7, "CCSD(T)": 6708.1, "ZBL": 6587.8, "Kr–C": 6463.2, "Molière": 6715.8}, {"distance_Å": 0.35, "r²SCAN": 4512.5, "LDA": 4496.3, "PBE0": 4510.3, "ωB97M-V": 4514.1, "Hartree–Fock": 4524.8, "MP2": 4517.8, "CCSD(T)": 4519.4, "ZBL": 4454.9, "Kr–C": 4385.2, "Molière": 4745.1}, {"distance_Å": 0.4, "r²SCAN": 3167.3, "LDA": 3153.5, "PBE0": 3165.9, "ωB97M-V": 3169.2, "Hartree–Fock": 3179.2, "MP2": 3171.9, "CCSD(T)": 3173.5, "ZBL": 3115.4, "Kr–C": 3069.2, "Molière": 3461.3}, {"distance_Å": 0.45, "r²SCAN": 2297.0, "LDA": 2284.7, "PBE0": 2296.0, "ωB97M-V": 2299.0, "Hartree–Fock": 2308.9, "MP2": 2301.8, "CCSD(T)": 2303.2, "ZBL": 2238.3, "Kr–C": 2202.4, "Molière": 2583.5}, {"distance_Å": 0.5, "r²SCAN": 1713.4, "LDA": 1702.5, "PBE0": 1712.7, "ωB97M-V": 1715.6, "Hartree–Fock": 1723.6, "MP2": 1718.3, "CCSD(T)": 1719.5, "ZBL": 1644.0, "Kr–C": 1613.4, "Molière": 1961.2}, {"distance_Å": 0.6, "r²SCAN": 998.4, "LDA": 990.2, "PBE0": 997.8, "ωB97M-V": 1000.1, "Hartree–Fock": 1007.1, "MP2": 1001.6, "CCSD(T)": 1002.6, "ZBL": 934.1, "Kr–C": 910.3, "Molière": 1171.4}, {"distance_Å": 0.7, "r²SCAN": 580.3, "LDA": 574.6, "PBE0": 580.0, "ωB97M-V": 581.9, "Hartree–Fock": 586.2, "MP2": 582.3, "CCSD(T)": 583.1, "ZBL": 559.2, "Kr–C": 541.0, "Molière": 722.9}, {"distance_Å": 0.8, "r²SCAN": 352.3, "LDA": 348.2, "PBE0": 352.4, "ωB97M-V": 353.9, "Hartree–Fock": 357.7, "MP2": 354.0, "CCSD(T)": 354.8, "ZBL": 348.0, "Kr–C": 334.3, "Molière": 456.2}, {"distance_Å": 0.9, "r²SCAN": 225.3, "LDA": 222.1, "PBE0": 225.6, "ωB97M-V": 226.9, "Hartree–Fock": 230.5, "MP2": 226.7, "CCSD(T)": 227.6, "ZBL": 223.2, "Kr–C": 212.7, "Molière": 292.7}, {"distance_Å": 1.0, "r²SCAN": 149.9, "LDA": 147.3, "PBE0": 150.3, "ωB97M-V": 151.4, "Hartree–Fock": 154.9, "MP2": 151.2, "CCSD(T)": 152.1, "ZBL": 146.7, "Kr–C": 138.4, "Molière": 190.2}, {"distance_Å": 1.1, "r²SCAN": 102.1, "LDA": 99.95, "PBE0": 102.6, "ωB97M-V": 103.7, "Hartree–Fock": 106.9, "MP2": 103.3, "CCSD(T)": 104.2, "ZBL": 98.47, "Kr–C": 91.59, "Molière": 124.8}, {"distance_Å": 1.2, "r²SCAN": 70.45, "LDA": 68.45, "PBE0": 71.02, "ωB97M-V": 71.75, "Hartree–Fock": 74.98, "MP2": 71.42, "CCSD(T)": 72.35, "ZBL": 67.34, "Kr–C": 61.43, "Molière": 82.6}, {"distance_Å": 1.3, "r²SCAN": 48.79, "LDA": 46.98, "PBE0": 49.34, "ωB97M-V": 49.94, "Hartree–Fock": 52.77, "MP2": 49.73, "CCSD(T)": 50.59, "ZBL": 46.83, "Kr–C": 41.62, "Molière": 55.05}, {"distance_Å": 1.4, "r²SCAN": 33.88, "LDA": 32.35, "PBE0": 34.47, "ωB97M-V": 34.96, "Hartree–Fock": 37.38, "MP2": 34.81, "CCSD(T)": 35.51, "ZBL": 33.07, "Kr–C": 28.44, "Molière": 36.91}, {"distance_Å": 1.5, "r²SCAN": 23.63, "LDA": 22.39, "PBE0": 24.18, "ωB97M-V": 24.69, "Hartree–Fock": 26.71, "MP2": 24.56, "CCSD(T)": 25.14, "ZBL": 23.69, "Kr–C": 19.56, "Molière": 24.87}, {"distance_Å": 1.6, "r²SCAN": 16.53, "LDA": 15.51, "PBE0": 17.09, "ωB97M-V": 17.61, "Hartree–Fock": 19.27, "MP2": 17.48, "CCSD(T)": 17.95, "ZBL": 17.19, "Kr–C": 13.53, "Molière": 16.84}, {"distance_Å": 1.8, "r²SCAN": 8.101, "LDA": 7.416, "PBE0": 8.647, "ωB97M-V": 9.113, "Hartree–Fock": 10.31, "MP2": 9.02, "CCSD(T)": 9.387, "ZBL": 9.367, "Kr–C": 6.559, "Molière": 7.801}, {"distance_Å": 2.0, "r²SCAN": 3.774, "LDA": 3.328, "PBE0": 4.297, "ωB97M-V": 4.755, "Hartree–Fock": 5.603, "MP2": 4.626, "CCSD(T)": 4.953, "ZBL": 5.309, "Kr–C": 3.224, "Molière": 3.66}, {"distance_Å": 2.2, "r²SCAN": 1.456, "LDA": 1.182, "PBE0": 1.957, "ωB97M-V": 2.429, "Hartree–Fock": 2.99, "MP2": 2.269, "CCSD(T)": 2.563, "ZBL": 3.106, "Kr–C": 1.602, "Molière": 1.735}, {"distance_Å": 2.4, "r²SCAN": 0.237, "LDA": 0.091, "PBE0": 0.72, "ωB97M-V": 1.21, "Hartree–Fock": 1.532, "MP2": 1.048, "CCSD(T)": 1.292, "ZBL": 1.863, "Kr–C": 0.803, "Molière": 0.829}, {"distance_Å": 2.6, "r²SCAN": -0.338, "LDA": -0.39, "PBE0": 0.134, "ωB97M-V": 0.504, "Hartree–Fock": 0.763, "MP2": 0.489, "CCSD(T)": 0.533, "ZBL": 1.139, "Kr–C": 0.405, "Molière": 0.399}, {"distance_Å": 2.8, "r²SCAN": -0.546, "LDA": -0.806, "PBE0": -0.306, "ωB97M-V": -0.004, "Hartree–Fock": 0.192, "MP2": 0.143, "CCSD(T)": 0.008, "ZBL": 0.707, "Kr–C": 0.206, "Molière": 0.193}], "closest_approach": {"about": "The turning point of a head-on collision with that energy in the centre-of-mass frame, by interpolating each method's energies.", "values": [{"energy_eV": 1, "distance_Å": {"r²SCAN": 2.26, "LDA": 2.225, "PBE0": 2.34, "ωB97M-V": 2.452, "Hartree–Fock": 2.532, "MP2": 2.412, "CCSD(T)": 2.47, "ZBL": 2.654, "Kr–C": 2.336, "Molière": 2.349}, "formulas'_errors_in_%_of_r²SCAN's_distance": {"ZBL": 17.4, "Kr–C": 3.4, "Molière": 3.9}, "of_the_methods_but_Hartree–Fock": {"spread_in_%_of_r²SCAN's_distance": 10.8, "against_ZBL": "all stop the atoms closer together"}}, {"energy_eV": 3, "distance_Å": {"r²SCAN": 2.054, "LDA": 2.023, "PBE0": 2.095, "ωB97M-V": 2.138, "Hartree–Fock": 2.199, "MP2": 2.123, "CCSD(T)": 2.153, "ZBL": 2.213, "Kr–C": 2.02, "Molière": 2.053}, "formulas'_errors_in_%_of_r²SCAN's_distance": {"ZBL": 7.8, "Kr–C": -1.6, "Molière": 0.0}, "of_the_methods_but_Hartree–Fock": {"spread_in_%_of_r²SCAN's_distance": 6.3, "against_ZBL": "all stop the atoms closer together"}}, {"energy_eV": 10, "distance_Å": {"r²SCAN": 1.742, "LDA": 1.72, "PBE0": 1.757, "ωB97M-V": 1.772, "Hartree–Fock": 1.81, "MP2": 1.769, "CCSD(T)": 1.78, "ZBL": 1.778, "Kr–C": 1.683, "Molière": 1.735}, "formulas'_errors_in_%_of_r²SCAN's_distance": {"ZBL": 2.1, "Kr–C": -3.4, "Molière": -0.4}, "of_the_methods_but_Hartree–Fock": {"spread_in_%_of_r²SCAN's_distance": 3.5, "against_ZBL": "they disagree on the sign"}}, {"energy_eV": 30, "distance_Å": {"r²SCAN": 1.434, "LDA": 1.42, "PBE0": 1.439, "ωB97M-V": 1.444, "Hartree–Fock": 1.465, "MP2": 1.442, "CCSD(T)": 1.448, "ZBL": 1.429, "Kr–C": 1.386, "Molière": 1.452}, "formulas'_errors_in_%_of_r²SCAN's_distance": {"ZBL": -0.3, "Kr–C": -3.3, "Molière": 1.3}, "of_the_methods_but_Hartree–Fock": {"spread_in_%_of_r²SCAN's_distance": 2.0, "against_ZBL": "they disagree on the sign"}}, {"energy_eV": 100, "distance_Å": {"r²SCAN": 1.106, "LDA": 1.1, "PBE0": 1.107, "ωB97M-V": 1.11, "Hartree–Fock": 1.119, "MP2": 1.109, "CCSD(T)": 1.111, "ZBL": 1.096, "Kr–C": 1.078, "Molière": 1.153}, "formulas'_errors_in_%_of_r²SCAN's_distance": {"ZBL": -0.9, "Kr–C": -2.5, "Molière": 4.3}, "of_the_methods_but_Hartree–Fock": {"spread_in_%_of_r²SCAN's_distance": 1.0, "against_ZBL": "all stop the atoms farther apart"}}, {"energy_eV": 300, "distance_Å": {"r²SCAN": 0.835, "LDA": 0.832, "PBE0": 0.835, "ωB97M-V": 0.836, "Hartree–Fock": 0.839, "MP2": 0.836, "CCSD(T)": 0.837, "ZBL": 0.833, "Kr–C": 0.823, "Molière": 0.894}, "formulas'_errors_in_%_of_r²SCAN's_distance": {"ZBL": -0.2, "Kr–C": -1.4, "Molière": 7.1}, "of_the_methods_but_Hartree–Fock": {"spread_in_%_of_r²SCAN's_distance": 0.5, "against_ZBL": "they disagree on the sign"}}, {"energy_eV": 1000, "distance_Å": {"r²SCAN": 0.6, "LDA": 0.598, "PBE0": 0.6, "ωB97M-V": 0.6, "Hartree–Fock": 0.601, "MP2": 0.6, "CCSD(T)": 0.6, "ZBL": 0.587, "Kr–C": 0.583, "Molière": 0.632}, "formulas'_errors_in_%_of_r²SCAN's_distance": {"ZBL": -2.1, "Kr–C": -2.8, "Molière": 5.4}, "of_the_methods_but_Hartree–Fock": {"spread_in_%_of_r²SCAN's_distance": 0.4, "against_ZBL": "all stop the atoms farther apart"}}, {"energy_eV": 3000, "distance_Å": {"r²SCAN": 0.4081, "LDA": 0.4074, "PBE0": 0.4081, "ωB97M-V": 0.4082, "Hartree–Fock": 0.4087, "MP2": 0.4084, "CCSD(T)": 0.4084, "ZBL": 0.4055, "Kr–C": 0.4033, "Molière": 0.424}, "formulas'_errors_in_%_of_r²SCAN's_distance": {"ZBL": -0.6, "Kr–C": -1.2, "Molière": 3.9}, "of_the_methods_but_Hartree–Fock": {"spread_in_%_of_r²SCAN's_distance": 0.2, "against_ZBL": "all stop the atoms farther apart"}}]}, "momentum_transfer_cross_section": {"about": "The classical scattering integral of 1 − cos θ over the impact area, at that energy in the centre-of-mass frame, by our own quadrature. A calculated curve counts only where it's positive, so the pair's attraction is left out. The nuclear stopping is the energy that the moving atom loses to one at rest, integrated over the impact area, and so is that area times half its loss in a head-on collision. It's for the elements' mean masses, and leaves out electronic stopping.", "values": [{"energy_eV": 100, "area_Å²": {"r²SCAN": 4.55, "LDA": 4.49, "PBE0": 4.56, "ωB97M-V": 4.58, "Hartree–Fock": 4.68, "MP2": 4.57, "CCSD(T)": 4.6, "ZBL": 4.43, "Kr–C": 4.27, "Molière": 4.82}, "formulas'_errors_in_%_of_r²SCAN's_area": {"ZBL": -2.6, "Kr–C": -6.2, "Molière": 5.8}, "nuclear_stopping": {"Ca on In": {"energy_in_the_laboratory_eV": 135, "eV_Å²": {"r²SCAN": 236.0, "ZBL": 229.0}}, "In on Ca": {"energy_in_the_laboratory_eV": 386, "eV_Å²": {"r²SCAN": 675.0, "ZBL": 657.0}}}}, {"energy_eV": 300, "area_Å²": {"r²SCAN": 2.67, "LDA": 2.65, "PBE0": 2.67, "ωB97M-V": 2.67, "Hartree–Fock": 2.7, "MP2": 2.67, "CCSD(T)": 2.68, "ZBL": 2.63, "Kr–C": 2.57, "Molière": 3.0}, "formulas'_errors_in_%_of_r²SCAN's_area": {"ZBL": -1.3, "Kr–C": -3.5, "Molière": 12.7}, "nuclear_stopping": {"Ca on In": {"energy_in_the_laboratory_eV": 405, "eV_Å²": {"r²SCAN": 414.0, "ZBL": 409.0}}, "In on Ca": {"energy_in_the_laboratory_eV": 1159, "eV_Å²": {"r²SCAN": 1190.0, "ZBL": 1170.0}}}}, {"energy_eV": 1000, "area_Å²": {"r²SCAN": 1.4, "LDA": 1.39, "PBE0": 1.4, "ωB97M-V": 1.4, "Hartree–Fock": 1.41, "MP2": 1.4, "CCSD(T)": 1.4, "ZBL": 1.37, "Kr–C": 1.34, "Molière": 1.59}, "formulas'_errors_in_%_of_r²SCAN's_area": {"ZBL": -2.5, "Kr–C": -4.1, "Molière": 13.8}, "nuclear_stopping": {"Ca on In": {"energy_in_the_laboratory_eV": 1349, "eV_Å²": {"r²SCAN": 724.0, "ZBL": 707.0}}, "In on Ca": {"energy_in_the_laboratory_eV": 3865, "eV_Å²": {"r²SCAN": 2080.0, "ZBL": 2020.0}}}}, {"energy_eV": 3000, "area_Å²": {"r²SCAN": 0.7, "LDA": 0.697, "PBE0": 0.7, "ωB97M-V": 0.7, "Hartree–Fock": 0.702, "MP2": 0.701, "CCSD(T)": 0.701, "ZBL": 0.682, "Kr–C": 0.674, "Molière": 0.772}, "formulas'_errors_in_%_of_r²SCAN's_area": {"ZBL": -2.6, "Kr–C": -3.7, "Molière": 10.4}, "nuclear_stopping": {"Ca on In": {"energy_in_the_laboratory_eV": 4047, "eV_Å²": {"r²SCAN": 1090.0, "ZBL": 1060.0}}, "In on Ca": {"energy_in_the_laboratory_eV": 11595, "eV_Å²": {"r²SCAN": 3110.0, "ZBL": 3030.0}}}}]}, "electronic_states": {"about": "In r²SCAN. The screening is the energy as a share of the bare nuclei's repulsion. The spin is the excess of electrons with one spin over those with the other, or 2S. Where S² is well over S(S + 1), the determinant mixes several spin states, and its spin needn't be the true ground state's. Other methods' spins are given where their lowest configuration's differs. A dipole is positive if the second atom's end is. The next configuration's energy is over the lowest's, and is given only where one that was run lies within 1 eV. It has to differ in its numbers of σ, π, δ or φ electrons, or of doubly filled orbitals.", "values": [{"distance_Å": 0.25, "screening": 0.18, "electrons": "28 σ, 28 π, 12 δ, 1 φ", "spin": 1, "S²": 0.75, "highest_filled_level_eV": -1.81, "dipole_D": 1.69, "starts_tried": 13}, {"distance_Å": 0.3, "screening": 0.142, "electrons": "29 σ, 28 π, 12 δ", "spin": 1, "S²": 0.75, "highest_filled_level_eV": -3.13, "dipole_D": 2.2, "starts_tried": 6}, {"distance_Å": 0.35, "screening": 0.112, "electrons": "29 σ, 28 π, 12 δ", "spin": 1, "S²": 0.75, "highest_filled_level_eV": -2.97, "dipole_D": 2.48, "starts_tried": 6}, {"distance_Å": 0.4, "screening": 0.0898, "electrons": "29 σ, 28 π, 12 δ", "spin": 1, "S²": 0.75, "highest_filled_level_eV": -2.71, "dipole_D": 3.01, "next_configuration_eV": 0.5, "starts_tried": 8}, {"distance_Å": 0.45, "screening": 0.0732, "electrons": "28 σ, 29 π, 12 δ", "spin": 1, "S²": 0.76, "highest_filled_level_eV": -2.38, "dipole_D": -3.34, "spin_in_other_methods": {"Hartree–Fock": 3}, "next_configuration_eV": 0.2, "starts_tried": 21}, {"distance_Å": 0.5, "screening": 0.0607, "electrons": "28 σ, 30 π, 11 δ", "spin": 3, "S²": 3.76, "highest_filled_level_eV": -3.29, "dipole_D": -3.49, "spin_in_other_methods": {"LDA": 1, "MP2": 1}, "next_configuration_eV": 0.04, "starts_tried": 23}, {"distance_Å": 0.6, "screening": 0.0425, "electrons": "30 σ, 29 π, 10 δ", "spin": 3, "S²": 3.76, "highest_filled_level_eV": -3.04, "dipole_D": -3.36, "starts_tried": 29}, {"distance_Å": 0.7, "screening": 0.0288, "electrons": "30 σ, 30 π, 9 δ", "spin": 3, "S²": 3.76, "highest_filled_level_eV": -3.67, "dipole_D": -2.78, "starts_tried": 25}, {"distance_Å": 0.8, "screening": 0.02, "electrons": "30 σ, 30 π, 9 δ", "spin": 3, "S²": 3.77, "highest_filled_level_eV": -3.21, "dipole_D": -2.52, "starts_tried": 19}, {"distance_Å": 0.9, "screening": 0.0144, "electrons": "30 σ, 30 π, 9 δ", "spin": 3, "S²": 3.77, "highest_filled_level_eV": -2.84, "dipole_D": -3.0, "next_configuration_eV": 0.77, "starts_tried": 21}, {"distance_Å": 1.0, "screening": 0.0106, "electrons": "30 σ, 30 π, 9 δ", "spin": 3, "S²": 3.77, "highest_filled_level_eV": -2.74, "dipole_D": -3.83, "spin_in_other_methods": {"MP2": 1}, "next_configuration_eV": 0.53, "starts_tried": 18}, {"distance_Å": 1.1, "screening": 0.00796, "electrons": "30 σ, 30 π, 9 δ", "spin": 3, "S²": 3.77, "highest_filled_level_eV": -2.65, "dipole_D": -4.66, "spin_in_other_methods": {"MP2": 1, "CCSD(T)": 1}, "next_configuration_eV": 0.35, "starts_tried": 17}, {"distance_Å": 1.2, "screening": 0.00599, "electrons": "30 σ, 30 π, 9 δ", "spin": 3, "S²": 3.77, "highest_filled_level_eV": -2.51, "dipole_D": -5.3, "spin_in_other_methods": {"LDA": 1, "ωB97M-V": 1, "MP2": 1, "CCSD(T)": 1}, "next_configuration_eV": 0.11, "starts_tried": 18}, {"distance_Å": 1.3, "screening": 0.00449, "electrons": "30 σ, 31 π, 8 δ", "spin": 1, "S²": 0.76, "highest_filled_level_eV": -3.01, "dipole_D": -7.59, "spin_in_other_methods": {"Hartree–Fock": 3}, "next_configuration_eV": 0.04, "starts_tried": 17}, {"distance_Å": 1.4, "screening": 0.00336, "electrons": "30 σ, 31 π, 8 δ", "spin": 1, "S²": 0.76, "highest_filled_level_eV": -2.88, "dipole_D": -7.73, "spin_in_other_methods": {"Hartree–Fock": 3, "MP2": 3, "CCSD(T)": 3}, "next_configuration_eV": 0.06, "starts_tried": 18}, {"distance_Å": 1.5, "screening": 0.00251, "electrons": "31 σ, 30 π, 8 δ", "spin": 3, "S²": 3.75, "highest_filled_level_eV": -3.53, "dipole_D": -2.18, "spin_in_other_methods": {"LDA": 1, "ωB97M-V": 1}, "next_configuration_eV": 0.04, "starts_tried": 17}, {"distance_Å": 1.6, "screening": 0.00187, "electrons": "31 σ, 30 π, 8 δ", "spin": 3, "S²": 3.75, "highest_filled_level_eV": -3.53, "dipole_D": -2.17, "next_configuration_eV": 0.14, "starts_tried": 16}, {"distance_Å": 1.8, "screening": 0.00103, "electrons": "31 σ, 30 π, 8 δ", "spin": 3, "S²": 3.75, "highest_filled_level_eV": -3.54, "dipole_D": -2.07, "next_configuration_eV": 0.38, "starts_tried": 17}, {"distance_Å": 2.0, "screening": 0.000535, "electrons": "31 σ, 30 π, 8 δ", "spin": 3, "S²": 3.75, "highest_filled_level_eV": -3.61, "dipole_D": -2.33, "next_configuration_eV": 0.69, "starts_tried": 18}, {"distance_Å": 2.2, "screening": 0.000227, "electrons": "31 σ, 30 π, 8 δ", "spin": 3, "S²": 3.76, "highest_filled_level_eV": -3.73, "dipole_D": -3.0, "starts_tried": 19}, {"distance_Å": 2.4, "screening": 4.03e-05, "electrons": "31 σ, 30 π, 8 δ", "spin": 3, "S²": 3.76, "highest_filled_level_eV": -3.62, "dipole_D": -3.73, "next_configuration_eV": 0.66, "starts_tried": 19}, {"distance_Å": 2.6, "screening": -6.22e-05, "electrons": "31 σ, 30 π, 8 δ", "spin": 3, "S²": 3.76, "highest_filled_level_eV": -3.41, "dipole_D": -4.32, "spin_in_other_methods": {"ωB97M-V": 1, "CCSD(T)": 1}, "next_configuration_eV": 0.29, "starts_tried": 19}, {"distance_Å": 2.8, "screening": -0.000108, "electrons": "32 σ, 29 π, 8 δ", "spin": 1, "S²": 1.15, "highest_filled_level_eV": -3.58, "dipole_D": -2.0, "next_configuration_eV": 0.01, "starts_tried": 18}]}, "convergence_with_the_basis": [{"distance_Å": 0.4, "r²SCAN_eV": {"double_zeta": 3200.7, "triple_zeta": 3167.3, "quadruple_zeta": 3162.1}, "triple_over_quadruple_in_%": 0.2}, {"distance_Å": 0.8, "r²SCAN_eV": {"double_zeta": 361.7, "triple_zeta": 352.3, "quadruple_zeta": 351.4}, "triple_over_quadruple_in_%": 0.3}, {"distance_Å": 1.4, "r²SCAN_eV": {"double_zeta": 34.77, "triple_zeta": 33.88, "quadruple_zeta": 33.72}, "triple_over_quadruple_in_%": 0.5}, {"distance_Å": 2.0, "r²SCAN_eV": {"double_zeta": 3.923, "triple_zeta": 3.774, "quadruple_zeta": 3.742}, "triple_over_quadruple_in_%": 0.9}], "against_VASP": {"about": "How close VASP's PAW files can come. These are other runs than those above: r²SCAN without spin and with Fermi smearing of 0.3 eV, for the pair and its atoms, so that both codes treat spin and occupations alike. The values are free energies. VASP had its PBE-made files, a cubic box of 11 Å and the stated cutoff. Its error is against PySCF with all electrons, and includes those of its frozen cores, its overlapping spheres, its cutoff and its box, and that of PySCF's basis. The box's reached 3.5% in tests with Cs, at 3 eV. VASP's error is given as a percentage only where the all-electron repulsion is over 3 eV. A null is a run that didn't converge or finish, as VASP's may not where its spheres overlap far.", "values": [{"distance_Å": 0.9, "all_electrons_eV": 225.6, "VASP_eV": {"Ca_pv and In at 400 eV": 33.97, "Ca_sv and In_d at 400 eV": 140.9, "Ca_sv_GW and In_sv_GW at 900 eV": 283.0}, "error_in_%": {"Ca_pv and In at 400 eV": -84.9, "Ca_sv and In_d at 400 eV": -37.5, "Ca_sv_GW and In_sv_GW at 900 eV": 25.4}}, {"distance_Å": 1.0, "all_electrons_eV": 150.1, "VASP_eV": {"Ca_pv and In at 400 eV": 20.39, "Ca_sv and In_d at 400 eV": 86.31, "Ca_sv_GW and In_sv_GW at 900 eV": 180.7}, "error_in_%": {"Ca_pv and In at 400 eV": -86.4, "Ca_sv and In_d at 400 eV": -42.5, "Ca_sv_GW and In_sv_GW at 900 eV": 20.3}}, {"distance_Å": 1.1, "all_electrons_eV": 102.3, "VASP_eV": {"Ca_pv and In at 400 eV": 12.95, "Ca_sv and In_d at 400 eV": 62.59, "Ca_sv_GW and In_sv_GW at 900 eV": 115.3}, "error_in_%": {"Ca_pv and In at 400 eV": -87.3, "Ca_sv and In_d at 400 eV": -38.8, "Ca_sv_GW and In_sv_GW at 900 eV": 12.7}}, {"distance_Å": 1.2, "all_electrons_eV": 70.47, "VASP_eV": {"Ca_pv and In at 400 eV": 9.392, "Ca_sv and In_d at 400 eV": 50.14, "Ca_sv_GW and In_sv_GW at 900 eV": 74.75}, "error_in_%": {"Ca_pv and In at 400 eV": -86.7, "Ca_sv and In_d at 400 eV": -28.8, "Ca_sv_GW and In_sv_GW at 900 eV": 6.1}}, {"distance_Å": 1.3, "all_electrons_eV": 48.74, "VASP_eV": {"Ca_pv and In at 400 eV": 8.05, "Ca_sv and In_d at 400 eV": 39.22, "Ca_sv_GW and In_sv_GW at 900 eV": 49.83}, "error_in_%": {"Ca_pv and In at 400 eV": -83.5, "Ca_sv and In_d at 400 eV": -19.5, "Ca_sv_GW and In_sv_GW at 900 eV": 2.2}}, {"distance_Å": 1.4, "all_electrons_eV": 33.83, "VASP_eV": {"Ca_pv and In at 400 eV": 7.745, "Ca_sv and In_d at 400 eV": 29.69, "Ca_sv_GW and In_sv_GW at 900 eV": 34.0}, "error_in_%": {"Ca_pv and In at 400 eV": -77.1, "Ca_sv and In_d at 400 eV": -12.2, "Ca_sv_GW and In_sv_GW at 900 eV": 0.5}}, {"distance_Å": 1.5, "all_electrons_eV": 23.6, "VASP_eV": {"Ca_pv and In at 400 eV": 7.699, "Ca_sv and In_d at 400 eV": 22.07, "Ca_sv_GW and In_sv_GW at 900 eV": 23.56}, "error_in_%": {"Ca_pv and In at 400 eV": -67.4, "Ca_sv and In_d at 400 eV": -6.5, "Ca_sv_GW and In_sv_GW at 900 eV": -0.2}}, {"distance_Å": 1.6, "all_electrons_eV": 16.57, "VASP_eV": {"Ca_pv and In at 400 eV": 7.472, "Ca_sv and In_d at 400 eV": 16.17, "Ca_sv_GW and In_sv_GW at 900 eV": 16.5}, "error_in_%": {"Ca_pv and In at 400 eV": -54.9, "Ca_sv and In_d at 400 eV": -2.4, "Ca_sv_GW and In_sv_GW at 900 eV": -0.4}}, {"distance_Å": 1.8, "all_electrons_eV": 8.287, "VASP_eV": {"Ca_pv and In at 400 eV": 6.013, "Ca_sv and In_d at 400 eV": 8.438, "Ca_sv_GW and In_sv_GW at 900 eV": 8.248}, "error_in_%": {"Ca_pv and In at 400 eV": -27.4, "Ca_sv and In_d at 400 eV": 1.8, "Ca_sv_GW and In_sv_GW at 900 eV": -0.5}}, {"distance_Å": 2.0, "all_electrons_eV": 4.111, "VASP_eV": {"Ca_pv and In at 400 eV": 3.863, "Ca_sv and In_d at 400 eV": 4.253, "Ca_sv_GW and In_sv_GW at 900 eV": 4.087}, "error_in_%": {"Ca_pv and In at 400 eV": -6.0, "Ca_sv and In_d at 400 eV": 3.5, "Ca_sv_GW and In_sv_GW at 900 eV": -0.6}}, {"distance_Å": 2.2, "all_electrons_eV": 1.877, "VASP_eV": {"Ca_pv and In at 400 eV": 2.004, "Ca_sv and In_d at 400 eV": 1.959, "Ca_sv_GW and In_sv_GW at 900 eV": 1.87}}]}, "run_times": ["a free atom's levels in PySCF, in r²SCAN and then Hartree–Fock, to choose its frozen core, 2 runs (1 atoms): 3 s each on 16 vCPUs (AMD EPYC).", "all-electron runs of a free atom in PySCF: a search of its configurations in r²SCAN, and then LDA, PBE0, ωB97M-V, Hartree–Fock, MP2 and CCSD(T), 2 runs (1 atoms): 25 to 30 s each on 16 vCPUs (AMD EPYC, Intel Xeon).", "all-electron runs of the pair at each distance in PySCF: a search of its configurations in r²SCAN, and then LDA, PBE0, ωB97M-V, Hartree–Fock, MP2 and CCSD(T) (2 atoms): 3,196 s on 32 vCPUs (AMD EPYC).", "a search of the pair's configurations, in all-electron Hartree–Fock in PySCF (2 atoms): 1,449 s on 16 vCPUs (Intel Xeon).", "all-electron r²SCAN single points without spin in PySCF, of the pair and its atoms (2 atoms): 95 s on 16 vCPUs (AMD EPYC)."]}